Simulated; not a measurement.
{"formula": "NaCd4As3", "space_group": "R-3m", "property": "optical response and colour of a metal", "method": {"name": "r²SCAN", "program": "dft", "known_error": "In our tests on 21 metals, its reflectance near 633 nm missed the measured one by 4 percentage points in the median, but by 19 to 28 in copper, TiN and AuAl₂, and in an earlier test by 38 in VN."}, "notes": ["The spectrum is that of independent particles, without local fields or spin–orbit coupling. The free electrons' damping isn't calculated, but taken as 0.1 eV. The transitions between bands are smeared by 0.1 eV, and their lifetimes, which would smooth peaks and dips, are left out.", "A reflectance is a flat surface's at normal incidence, and the colour is that of its mirror reflection in daylight. They and ε are means over polarisations. The film is free-standing and has that mean ε, and the sunlight is AM1.5G. The sphere is far smaller than the wavelength, and a value for a range is a mean over photon energy. The dip is the lowest clear local minimum from 390 to 750 nm, and its place is only rough."], "caution": "Some of these results are doubtful; see the notes after them.", "values": {"unscreened_plasma_energy_of_free_electrons_eV": null, "polarisation_of_plasmon_and_onset": "none, as they are those of the mean ε", "lowest_plasmon_eV": null, "interband_onset_eV": null, "reflectance_percent": {"450 nm": 43, "550 nm": 35, "633 nm": 40, "650 nm": 41}, "permittivity_at_633_nm": {"ε1": 10, "ε2": 12}, "dip_in_reflectance": {"wavelength_nm": 530, "reflectance_percent": 35}, "interband_ε2": {"0.5 eV": 1.7, "0.75 eV": 2.0, "1 eV": 3.1, "1.25 eV": 4.7, "1.5 eV": 8.0, "2 eV": 12, "3 eV": 17, "5 eV": 8.3}, "colour_CIELAB": {"L*": 67, "a*": 7, "b*": -7, "C*": 10}, "sunlight_absorbed_by_an_opaque_piece_percent": 61, "daylight_through_a_10_nm_film_percent": 40, "width_of_hyperbolic_range_eV": 0.0, "absorption_of_a_small_sphere_in_water_um2_per_um3": {"400 to 700 nm": 8.4, "700 to 1350 nm": 2.0}, "mean_interband_ε2_from_800_to_2500_nm": 3.7}, "structure": {"cell": {"a": 4.474, "c": 34.004}, "sites": [["Na", "3a", 0, 0, 0], ["Cd", "6c", 0, 0, 0.2009], ["Cd", "6c", 0, 0, 0.4043], ["As", "3b", 0, 0, 0.5], ["As", "6c", 0, 0, 0.2795]], "relaxed_in": "r²SCAN", "starting_structure": "a measured one from the Crystallography Open Database"}, "ground_state": {"method": "r²SCAN", "program": "dft", "energy_above_hull_meV_per_atom": 0, "magnetic_order": "none"}, "notes_on_the_results": {"notes": ["In this method it is a semimetal, whose few free carriers depend on how the Fermi level is smeared. Their plasma energy comes out about 0.3 eV (0.3 across c and 0.1 along c), which is too rough to count as a value, and the plasmon gets none either.", "Up to 8 eV, the mean ε₂ of the transitions between bands has local peaks of 13 at 1.8 eV, 17 at 3.0 eV and 16 at 4.0 eV. It is already over 1 at 0.3 eV, the lowest energy that is looked at, so no onset is given.", "At 633 nm, depending on the polarisation, it reflects 42% across c and 38% along c, a contrast of 4 points.", "Between 0.5 and 5 eV, a small sphere of it in water absorbs with its most prominent peak at 2.12 eV, where its cross-section for each volume is 8.8 μm² per μm³ and ε is 7.5 + 10i for the polarisation that absorbs most. By 5 eV that cross-section has risen further, to 66. The sphere's plasmon needs ε₁ near −3.5 and a small ε₂.", "From 4.09 eV to 4.62 eV, ε₁ is negative for one polarisation and positive for another. But to count as hyperbolic it has to be larger in size than ε₂ in both, and no such range is 0.05 eV wide. Within that stretch it comes nearest at 4.45 eV, where ε is −2.8 + 12i across c and 2.7 + 12i along c.", "The remaining notes are on the crystal's structure and ground state.", "The ground state's bands, in r²SCAN, touch or overlap only slightly, and that functional can close a real gap."]}, "run_times": {"this_property": ["r²SCAN single point with independent-particle optics (8 atoms, 392 k-points, 55 empty bands): 30 min on 4 vCPUs (AMD EPYC)."]}}